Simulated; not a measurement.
{"property": "core-level binding energies and their shifts (XPS)", "molecule": "CF3COOH", "molecule_name": "trifluoroacetic acid", "structure_from": "One conformer of a single free molecule, which r²SCAN+rVV10 in our DFT code relaxed from the learned potential OrbMol's. Some such vapours are largely dimers, and some of these compounds may never have been made.", "series": ["Core levels of the carboxylic acids, RCOOH, as free molecules, changing the group R"], "definition": "A binding energy is the energy that takes one electron out of that atom's core shell, with the other electrons relaxed and the nuclei held, as in the main line of an X-ray photoelectron spectrum (XPS). It counts from the vacuum level. A shift is this line less the other, so that a positive one is a higher binding energy. Its initial-state part is the change in the depth of the shell's Kohn–Sham level without a hole, and its final-state part is the rest, which is negative where the hole is better screened. Satellites, multiplets and vibrations are left out.", "method": "Plane-wave PAW DFT in VASP 6.6.1, in r²SCAN, HSE06, RPBE and PBEsol, all on that one structure, with a cutoff of 450 eV, real-space projectors, Gaussian smearing of 0.05 eV and a cube 15 Å wide, with the Coulomb kernel cut off. The PAW files are O, C, F and H. Each energy is the difference of two self-consistent total energies, with and without the hole (ΔSCF). The hole is spherical and has no spin, and the rest of the core is frozen. The runs have no spin. The electron leaves the molecule. With a hole the bands' fillings are held, with few or no empty bands, so VASP's warnings of too few bands and of their order are expected. The energy is minimised until a step gains under 3 meV, or for at most 40 steps (twice, if those still gain over 30), in PBEsol from the ground state's orbitals, and then in each other functional from the last one's. That aims at the state which grows out of the ground state, though where the hole pulls an empty level down, electrons can drift into it. Charges are Bader's, from critic2, and count the hole's own. They're only a rough guide to a shift, since a hole makes its atom's basin swell, and the border between two atoms of one element moves easily.", "scale": "The calculation gives only differences, so each functional is made to match one measured line of each element, which no shift depends on: O 1s at 539.9 eV in H2O gas (as given by Ozaki et al., 2016); C 1s at 290.84 eV in CH4 gas (as given by Wang and Chong, 2025); F 1s at 694.31 eV in HF gas (as given by Beach, 1985).", "known_errors": "Our lab check was on free molecules. r²SCAN missed 90 measured shifts between two gases or two atoms of one by 0.14 eV on average, or 7% of their mean size (HSE06 by 0.16 eV, RPBE by 0.21 eV and PBEsol by 0.17 eV), and by 0.8 at most, and had the right sign in 86 of the 86 of 0.2 eV or more. That met our own marks. On the molecules by which we chose the PAW files, r²SCAN's shifts differed on average from those of all-electron PySCF, whose whole core relaxes, by 0.03 eV for O (2%; 8 molecules; 0.05 eV in the final-state part alone), 0.05 eV for C (1%; 10 molecules; 0.03 eV in the final-state part alone) and 0.03 eV for F (3%; 8 molecules; 0.01 eV in the final-state part alone). A line also depends on its structure: bonds 0.02 Å shorter moved one molecule's Hf 4f by 0.22 eV.", "second_code": "PySCF repeated the shifts on the same structures, also with a spherical hole that has no spin, but always in the line's own shell, and with the whole core relaxed. Its r²SCAN has all electrons, scalar relativity (X2C), and Dyall's triple-zeta basis, with its core functions on the hole's atom. That missed 84 of our check's measured shifts by 0.14 eV on average, or 7%, where VASP's r²SCAN missed them by 0.13. Its CCSD(T) correlates the valence of a Hartree–Fock state, in which our own script holds the hole as a fixed potential. It has no relativity, and def2-TZVP, which is uncontracted on the hole's atom. That missed 59 of our check's measured shifts by 0.07 eV on average, or 3%, where VASP's r²SCAN missed them by 0.10.", "lines": [{"line": "O 1s", "atom": "O1", "which_is": "O bonded to H and C", "atoms_like_it_with_itself": 1, "bond_lengths_ang": {"H": [0.97], "C": [1.34]}, "binding_energy_eV": {"r²SCAN": 541.36, "HSE06": 541.38, "RPBE": 541.17, "PBEsol": 541.32}, "shifts": [{"from": "free H2O's O bonded to 2 H", "eV": {"r²SCAN": 1.46, "HSE06": 1.48, "RPBE": 1.27, "PBEsol": 1.42}, "initial-state_part_in_r²SCAN_eV": 2.46, "final-state_part_in_r²SCAN_eV": -1.0}], "that_shift_in_PySCF": {"eV": {"r²SCAN": 1.46, "CCSD(T)": 1.49}}, "in_r²SCAN": {"bader_charge_without_and_with_the_hole_e": [-1.19, -0.73]}}, {"line": "C 1s", "atom": "C2", "which_is": "C bonded to 2 O and C", "atoms_like_it_with_itself": 1, "bond_lengths_ang": {"O": [1.19, 1.34], "C": [1.54]}, "binding_energy_eV": {"r²SCAN": 296.4, "HSE06": 296.65, "RPBE": 296.01, "PBEsol": 296.24}, "shifts": [{"from": "free CH4's C bonded to 4 H", "eV": {"r²SCAN": 5.56, "HSE06": 5.81, "RPBE": 5.17, "PBEsol": 5.4}, "initial-state_part_in_r²SCAN_eV": 5.52, "final-state_part_in_r²SCAN_eV": 0.04}], "that_shift_in_PySCF": {"eV": {"r²SCAN": 5.46, "CCSD(T)": 5.7}}, "in_r²SCAN": {"bader_charge_without_and_with_the_hole_e": [1.72, 0.61]}}, {"line": "O 1s", "atom": "O3", "which_is": "O bonded to C", "atoms_like_it_with_itself": 1, "bond_lengths_ang": {"C": [1.19]}, "binding_energy_eV": {"r²SCAN": 539.46, "HSE06": 539.5, "RPBE": 539.28, "PBEsol": 539.48}, "shifts": [{"from": "free H2O's O bonded to 2 H", "eV": {"r²SCAN": -0.44, "HSE06": -0.4, "RPBE": -0.62, "PBEsol": -0.42}, "initial-state_part_in_r²SCAN_eV": 0.89, "final-state_part_in_r²SCAN_eV": -1.33}], "that_shift_in_PySCF": {"eV": {"r²SCAN": -0.49, "CCSD(T)": -0.29}}, "in_r²SCAN": {"bader_charge_without_and_with_the_hole_e": [-1.14, -0.62]}}, {"line": "C 1s", "atom": "C4", "which_is": "C bonded to 3 F and C", "atoms_like_it_with_itself": 1, "bond_lengths_ang": {"F": [1.33, 1.34, 1.34], "C": [1.54]}, "binding_energy_eV": {"r²SCAN": 299.13, "HSE06": 299.38, "RPBE": 298.72, "PBEsol": 298.92}, "shifts": [{"from": "free CH4's C bonded to 4 H", "eV": {"r²SCAN": 8.29, "HSE06": 8.54, "RPBE": 7.88, "PBEsol": 8.08}, "initial-state_part_in_r²SCAN_eV": 8.26, "final-state_part_in_r²SCAN_eV": 0.03}], "that_shift_in_PySCF": {"eV": {"r²SCAN": 8.17, "CCSD(T)": 8.44}}, "in_r²SCAN": {"bader_charge_without_and_with_the_hole_e": [1.92, 0.94]}}, {"line": "F 1s", "atom": "F5", "which_is": "F bonded to C", "atoms_like_it_with_itself": 3, "bond_lengths_ang": {"C": [1.34]}, "binding_energy_eV": {"r²SCAN": 694.57, "HSE06": 694.62, "RPBE": 694.36, "PBEsol": 694.54}, "shifts": [{"from": "free HF's F bonded to H", "eV": {"r²SCAN": 0.26, "HSE06": 0.31, "RPBE": 0.05, "PBEsol": 0.23}, "initial-state_part_in_r²SCAN_eV": 1.64, "final-state_part_in_r²SCAN_eV": -1.38}], "that_shift_in_PySCF": {"eV": {"r²SCAN": 0.27, "CCSD(T)": 0.42}}, "in_r²SCAN": {"bader_charge_without_and_with_the_hole_e": [-0.65, 0.09]}}], "agreement_of_the_functionals": {"shifts_whose_sign_they_agree_on": 4, "shifts_whose_sign_they_disagree_on": 0, "other_shifts_within_0.1_eV_of_zero_in_one_or_more": 1, "their_mean_span": "0.40 eV, or 12% of the shifts' mean size"}, "structure": {"about": "In Å. The atoms with lines are numbered.", "atoms": ["O1 0.00 0.00 0.00", "C2 -0.79 0.83 -0.69", "O3 -0.44 1.75 -1.36", "C4 -2.26 0.42 -0.48", "F5 -2.59 0.49 0.81", "F -2.46 -0.83 -0.91", "F -3.07 1.23 -1.16", "H 0.92 0.28 -0.15"]}, "run_times": ["a molecule's ground state and core hole in PySCF, in r²SCAN, 5 runs (8 atoms): 60 to 81 s each on 16 vCPUs (AMD EPYC).", "a molecule's ground state and core hole in PySCF, in CCSD(T), 5 runs (8 atoms): 1,078 to 1,247 s each on 16 vCPUs (AMD EPYC)."]}